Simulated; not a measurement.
{"formula": "CsLi2(NH2)3", "space_group": "Cmcm", "property": "Seebeck coefficient against doping and temperature", "of": {"carriers": "electrons"}, "method": {"name": "Boltzmann equation at a constant relaxation time, on r²SCAN's bands with spin–orbit coupling and without rVV10", "program": "The DFT code and BoltzTraP2 26.3.1", "known_error": "In our only tests with gaps over 1 eV in r²SCAN, on three oxides and TiCoSb, whose gaps reach 2.2 eV, it fell short of all 14 measured coefficients, typically by a third."}, "notes": ["BoltzTraP2 interpolated the bands from 120 k-points that symmetry leaves distinct, and misses further points near the edges by about 1 meV.", "Each mass is that of one parabolic band with as many electrons and the same conductivity or Seebeck coefficient.", "The values without an axis are for grains of all orientations side by side.", "While one sign of carrier conducts, the coefficient depends on how the relaxation time changes with energy, and not on its length. The second set of values has scattering in proportion to the density of states, which in doped crystals missed measurements by more, nearly always falling short, and sometimes had the wrong sign.", "The highest power factor is sought among the dopings of 10¹⁷ to 10²¹ per cm³ that give the coefficient the carriers' own sign, and leave the Fermi level within 0.5 eV of the gap.", "Doping only moves the Fermi level in the static crystal's bands, which is crude at 10²¹ per cm³. Phonon drag and polarons are left out, and whether the crystal can be so doped or so heated isn't calculated.", "The remaining notes are on the crystal's structure and ground state.", "The gap in r²SCAN+rVV10 is typically 20 to 30% too narrow, by our tests."], "caution": "Some of these results are doubtful; see the notes after them.", "structure": {"cell": {"a": 8.626, "b": 10.992, "c": 5.362}, "sites": [["Cs", "4c", 0, 0.2052, 0.25], ["Li", "8e", 0.3561, 0, 0], ["N", "4c", 0, 0.5966, 0.25], ["N", "8g", 0.2268, 0.9027, 0.25], ["H", "8g", 0.0913, 0.6559, 0.25], ["H", "8g", 0.1181, 0.9397, 0.25], ["H", "8g", 0.2026, 0.812, 0.25]], "relaxed_in": "r²SCAN+rVV10", "starting_structure": "a measured one from the Crystallography Open Database"}, "values": {"net_doping_per_cm3": [1e+18, 1e+19, 1e+20, 1e+21], "seebeck_coefficient_microvolt_per_K": {"300 K": [-399, -209, -67, null], "600 K": [-490, -294, -122, null], "900 K": [-544, -347, -164, null]}, "seebeck_coefficient_with_scattering_by_density_of_states_microvolt_per_K": {"300 K": [-348, -165, -41, null], "600 K": [-439, -245, -83, null], "900 K": [-491, -295, -117, null]}, "seebeck_coefficient_by_axis_microvolt_per_K": {"a": {"300 K": [-400, -210, -68, null], "600 K": [-492, -296, -124, null], "900 K": [-546, -350, -167, null]}, "b": {"300 K": [-399, -208, -66, null], "600 K": [-489, -294, -121, null], "900 K": [-542, -346, -162, null]}, "c": {"300 K": [-398, -208, -66, null], "600 K": [-488, -293, -121, null], "900 K": [-542, -345, -162, null]}}, "conductivity_over_relaxation_time_1e18_per_ohm_m_s": {"300 K": [0.058, 0.57, 5.4, null], "600 K": [0.055, 0.55, 5.3, null], "900 K": [0.053, 0.53, 5.1, null]}, "conductivity_over_relaxation_time_by_axis_1e18_per_ohm_m_s": {"a": {"300 K": [0.062, 0.61, 5.9, null], "600 K": [0.06, 0.6, 5.8, null], "900 K": [0.058, 0.58, 5.6, null]}, "b": {"300 K": [0.048, 0.48, 4.5, null], "600 K": [0.046, 0.46, 4.4, null], "900 K": [0.044, 0.44, 4.2, null]}, "c": {"300 K": [0.063, 0.63, 5.8, null], "600 K": [0.06, 0.6, 5.7, null], "900 K": [0.057, 0.57, 5.5, null]}}, "fermi_level_above_the_conduction_band_bottom_eV": {"300 K": [-0.05, 0.01, 0.15, null], "600 K": [-0.16, -0.04, 0.14, null], "900 K": [-0.3, -0.11, 0.11, null]}, "conductivity_mass_in_electron_masses": {"300 K": [0.49, 0.49, 0.52, null], "600 K": [0.51, 0.51, 0.53, null], "900 K": [0.53, 0.53, 0.55, null]}, "seebeck_mass_in_electron_masses": {"300 K": [0.48, 0.48, 0.49, null], "600 K": [0.49, 0.49, 0.5, null], "900 K": [0.49, 0.49, 0.5, null]}, "highest_power_factor_over_relaxation_time_1e10_W_per_m_K2_s": {"300 K": 2.9, "600 K": 7.9, "900 K": 14}, "doping_at_that_power_factor_per_cm3": {"300 K": 3e+19, "600 K": 8e+19, "900 K": 1e+20}, "seebeck_coefficient_at_that_power_factor_microvolt_per_K": {"300 K": -134, "600 K": -134, "900 K": -138}, "gap_of_these_bands_eV": 2.86}, "ground_state": {"method": "r²SCAN+rVV10", "program": "dft", "energy_above_hull_meV_per_atom": 0, "magnetic_order": "none"}, "notes_on_the_results": {"notes": ["The bands have a gap of 2.86 eV, against a gap of 2.86 eV without spin–orbit coupling.", "Within 0.3 eV of their bottom, the conduction bands have minima at Γ (one valley).", "A null Seebeck coefficient at one doping is where the Fermi level would lie over 0.5 eV beyond the gap, which wasn't calculated.", "The remaining notes are on the crystal's structure and ground state.", "Learned potentials relaxed some other structures of this formula and put them higher, and DFT didn't calculate them, so one may still be lower."]}, "run_times": {"this_property": ["r²SCAN single point (24 atoms, 48 k-points): 7 s on 4 vCPUs (AMD EPYC).", "r²SCAN single point (24 atoms, 180 k-points): 6 s on 16 vCPUs (AMD EPYC).", "r²SCAN single point with band energies (24 atoms, 48 k-points, bands at 67 k-points): 7 s on 16 vCPUs (AMD EPYC).", "r²SCAN single point with band energies (24 atoms, 48 k-points, bands at 4 k-points): 7 s on 4 vCPUs (AMD EPYC).", "r²SCAN+SOC single point with band energies, 3 runs (24 atoms, 48 k-points): from 12 s (bands at 31 k-points) to 20 s (bands at 74 k-points) on 16 vCPUs (AMD EPYC), summing to 46 s.", "BoltzTraP2, band interpolation and Boltzmann transport (24 atoms, 8 bands, 120 irreducible k-points): 5 s on 4 vCPUs (AMD EPYC).", "BoltzTraP2, band interpolation and search for valleys (24 atoms, 8 bands, 120 irreducible k-points): 3 s on 4 vCPUs (AMD EPYC).", "Together these used 17 vCPU-minutes."]}}